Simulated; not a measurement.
{"material": "amorphous Si₀.₉Ca₀.₁O₁.₉ on 4H-SiC", "family": "amorphous insulators on GaN and silicon carbide", "design": {"channel": "4H-SiC", "host": "Si", "guest": "Ca", "share": 0.1, "nitrogen": 0}, "what": "one cell of amorphous Si₀.₉Ca₀.₁O₁.₉", "formula": "Ca4O76Si36", "method": "Quenched from the melt with the learned potential PET-MAD, which also gave the vibrations, and relaxed with its cell in r²SCAN (our DFT code). The gap with vibrations is from one snapshot, so its difference from the gap at rest is noisy. A gap is at Γ. It passes over one filled level for every 20 anions, and up to as many empty ones that are spread over fewer than ten atoms. The optical permittivity is from r²SCAN in VASP.", "check_against_measurements": {"summary": "Barriers for holes were compared with 18 photoemission values from three groups, mostly of simple oxides on GaN. A change of insulator within one group's values was 0.63 eV off, against 1.03 eV for predicting no change, but among the metal oxides alone it was hardly better than predicting no change. Barriers for electrons failed the same check (1.6 eV off, no better than no change), and oxynitrides, the interface's own dipole and the other properties are unchecked.", "properties": {"barrier for holes": {"bar": "missed, with an error in a change of 0.63 eV, where 0.5 was allowed and predicting no change gives 1.03", "least_change_taken_as_resolved": "0.65 eV"}}, "failed": {"barrier for electrons": "an error in a change of 1.63 eV, against a bar of 0.50 and 1.60 for predicting no change"}}, "known_limit": "Against 12 measured cases on GaN and SiC, ten of this method's conduction edges were within about 0.8 eV, as often high as low. MgO's was about 3 eV too low, and that of an oxide of Al and Ti 1.5 eV too high. So a change in the barrier for electrons between insulators was no better than predicting none.", "caveats": ["By our own rule, a cell is partly crystallised if its cations' strongest Bragg peak is over half a perfect crystal's. Glassy ones have 0.15 to 0.4 of it, and some lie between.", "The hybrid's gaps of these glasses can miss those of real films by about 2 eV either way. Silica's is 9.9 eV against a measured 8.9 (Afanas'ev and Stesmans, 2000), and MgO's barriers on GaN are 2.3 eV for holes and 0.1 for electrons, against a measured 1.2 and 2.8 (Supardan and colleagues, 2019)."], "quench_ps": 13.8, "partly_crystallised": false, "density_g_cm3": 2.283, "optical_permittivity_zz": 2.205, "gap_ev": {"r2scan": 5.141, "hse06": 6.19, "dielectric_dependent_pbe0": 8.96, "dielectric_dependent_pbe0_with_vibrations": 8.905}, "cations": {"Ca": {"anions_around": 5.0, "median_bond_angstrom": 2.463}, "Si": {"anions_around": 4.0, "median_bond_angstrom": 1.621}}, "largest_force_left_ev_angstrom": 0.034, "structure_from_learned_potential": {"lattice_angstrom": [[12.02, 0.0, 0.0], [0.0, 12.02, 0.0], [0.0, 0.0, 12.02]], "sites_fractional": [["Si", 0.5364, 0.2891, 0.6568], ["O", 0.5847, 0.1163, 0.8617], ["O", 0.5338, 0.3128, 0.1872], ["O", 0.5686, 0.17, 0.6155], ["O", 0.6012, 0.6666, 0.3345], ["O", 0.0022, 0.9792, 0.8912], ["Si", 0.0221, 0.821, 0.2122], ["Ca", 0.6597, 0.5621, 0.1186], ["O", 0.2496, 0.3001, 0.732], ["Si", 0.6339, 0.9335, 0.3166], ["O", 0.3497, 0.141, 0.8479], ["O", 0.9753, 0.5272, 0.3099], ["Si", 0.1487, 0.0199, 0.2708], ["Si", 0.7036, 0.1745, 0.8958], ["O", 0.2349, 0.1072, 0.201], ["O", 0.4969, 0.6972, 0.0872], ["O", 0.5419, 0.8059, 0.9113], ["Si", 0.4836, 0.7355, 0.3348], ["O", 0.7596, 0.4851, 0.7895], ["O", 0.5606, 0.8635, 0.5989], ["Si", 0.1412, 0.6596, 0.0561], ["Si", 0.965, 0.6174, 0.7488], ["O", 0.6857, 0.2201, 0.023], ["O", 0.4412, 0.7409, 0.4594], ["Si", 0.3899, 0.6315, 0.141], ["Si", 0.1534, 0.7555, 0.8236], ["O", 0.2487, 0.9611, 0.3503], ["O", 0.8927, 0.8156, 0.1713], ["O", 0.9209, 0.5711, 0.632], ["O", 0.4296, 0.5037, 0.1576], ["O", 0.7028, 0.8531, 0.4021], ["O", 0.611, 0.4263, 0.0151], ["O", 0.1028, 0.2733, 0.1373], ["O", 0.242, 0.3814, 0.529], ["Si", 0.2342, 0.95, 0.4907], ["Si", 0.3128, 0.3831, 0.6441], ["O", 0.8162, 0.666, 0.3515], ["O", 0.0224, 0.4326, 0.4999], ["O", 0.395, 0.7272, 0.6607], ["Si", 0.0665, 0.5262, 0.4079], ["Si", 0.2593, 0.3866, 0.3965], ["O", 0.8172, 0.4788, 0.4565], ["Si", 0.2102, 0.2423, 0.2095], ["O", 0.8593, 0.5349, 0.9837], ["O", 0.3221, 0.5102, 0.6932], ["O", 0.8589, 0.033, 0.5242], ["Si", 0.4723, 0.1944, 0.8725], ["Ca", 0.6615, 0.046, 0.5389], ["O", 0.1791, 0.0569, 0.54], ["O", 0.8412, 0.9676, 0.04], ["Ca", 0.4194, 0.0208, 0.2309], ["Si", 0.7857, 0.8851, 0.1267], ["Si", 0.9853, 0.4869, 0.9577], ["Si", 0.5754, 0.6915, 0.8509], ["O", 0.8583, 0.3605, 0.6397], ["Si", 0.5483, 0.823, 0.0461], ["O", 0.77, 0.8817, 0.6496], ["O", 0.3852, 0.3951, 0.3451], ["Si", 0.7482, 0.3708, 0.7215], ["Si", 0.05, 0.7767, 0.4688], ["Si", 0.9079, 0.0472, 0.9576], ["O", 0.1148, 0.7417, 0.9523], ["Si", 0.3626, 0.6274, 0.7454], ["O", 0.0872, 0.7137, 0.1651], ["O", 0.5798, 0.0422, 0.3656], ["O", 0.0618, 0.7083, 0.7361], ["O", 0.6396, 0.3772, 0.6445], ["O", 0.8085, 0.0922, 0.8794], ["O", 0.2634, 0.68, 0.8178], ["O", 0.5206, 0.8571, 0.2869], ["O", 0.9879, 0.9703, 0.6812], ["O", 0.0721, 0.6446, 0.471], ["O", 0.1998, 0.2777, 0.3403], ["O", 0.2745, 0.6419, 0.0748], ["O", 0.4729, 0.2443, 0.9972], ["O", 0.487, 0.9304, 0.0871], ["Si", 0.8404, 0.5311, 0.331], ["O", 0.3815, 0.6863, 0.2642], ["O", 0.4308, 0.3452, 0.5949], ["Si", 0.2289, 0.1958, 0.8176], ["Si", 0.0588, 0.2507, 0.0122], ["O", 0.7215, 0.9588, 0.2188], ["O", 0.3166, 0.3088, 0.1609], ["O", 0.0222, 0.8162, 0.3447], ["O", 0.0545, 0.085, 0.3317], ["O", 0.0106, 0.5162, 0.8275], ["O", 0.7386, 0.2716, 0.8089], ["O", 0.3571, 0.9217, 0.5444], ["O", 0.6971, 0.6959, 0.5389], ["O", 0.4929, 0.2954, 0.7865], ["O", 0.1622, 0.836, 0.5114], ["O", 0.6704, 0.6304, 0.9277], ["O", 0.0814, 0.5409, 0.0343], ["O", 0.1439, 0.1026, 0.7677], ["Si", 0.0779, 0.9853, 0.78], ["Si", 0.4346, 0.8162, 0.5695], ["O", 0.471, 0.6107, 0.8252], ["O", 0.1683, 0.885, 0.7904], ["O", 0.6419, 0.7189, 0.7392], ["O", 0.0979, 0.9298, 0.1808], ["Si", 0.5816, 0.3062, 0.0549], ["O", 0.9425, 0.8145, 0.5408], ["Si", 0.785, 0.5792, 0.8787], ["Si", 0.8907, 0.9266, 0.5966], ["Si", 0.708, 0.717, 0.4067], ["Ca", 0.0247, 0.1376, 0.4989], ["O", 0.1872, 0.4946, 0.3583], ["O", 0.7683, 0.4828, 0.2355], ["O", 0.1659, 0.2375, 0.9304], ["O", 0.6839, 0.8059, 0.0802], ["Si", 0.6724, 0.7897, 0.6323], ["O", 0.8607, 0.6727, 0.816], ["O", 0.985, 0.3551, 0.9724], ["Si", 0.4192, 0.3797, 0.2136], ["Si", 0.9022, 0.4597, 0.5584], ["O", 0.9753, 0.1463, 0.018]]}, "structure_after_r2scan": {"lattice_angstrom": [[11.498, -0.254, 0.002], [-0.254, 11.987, -0.055], [0.002, -0.055, 12.604]], "sites_fractional": [["Si", 0.5382, 0.2891, 0.6548], ["O", 0.5653, 0.1106, 0.8598], ["O", 0.5376, 0.2991, 0.1735], ["O", 0.5482, 0.1689, 0.6068], ["O", 0.5919, 0.6597, 0.3685], ["O", 0.9931, 0.9663, 0.8844], ["Si", 0.0329, 0.8113, 0.2121], ["Ca", 0.6888, 0.5597, 0.1268], ["O", 0.2436, 0.304, 0.7133], ["Si", 0.6483, 0.9207, 0.3228], ["O", 0.335, 0.1559, 0.8443], ["O", 0.9772, 0.5187, 0.3341], ["Si", 0.1508, 0.025, 0.2713], ["Si", 0.6969, 0.1522, 0.8941], ["O", 0.2375, 0.114, 0.2015], ["O", 0.5215, 0.6935, 0.1079], ["O", 0.5144, 0.7872, 0.9277], ["Si", 0.4772, 0.73, 0.3443], ["O", 0.7638, 0.4495, 0.8163], ["O", 0.5519, 0.87, 0.5931], ["Si", 0.158, 0.6653, 0.0543], ["Si", 0.953, 0.6197, 0.7575], ["O", 0.6859, 0.2084, 0.0124], ["O", 0.4127, 0.7569, 0.4523], ["Si", 0.405, 0.6245, 0.1478], ["Si", 0.153, 0.7638, 0.8298], ["O", 0.2547, 0.9772, 0.3511], ["O", 0.9014, 0.797, 0.1629], ["O", 0.9242, 0.569, 0.642], ["O", 0.4485, 0.4983, 0.1572], ["O", 0.7107, 0.8472, 0.4132], ["O", 0.6443, 0.4225, 0.026], ["O", 0.0962, 0.2607, 0.1152], ["O", 0.2532, 0.3526, 0.5092], ["Si", 0.2327, 0.9714, 0.4844], ["Si", 0.3088, 0.3852, 0.6256], ["O", 0.8172, 0.6527, 0.3923], ["O", 0.0389, 0.4384, 0.5171], ["O", 0.3698, 0.739, 0.6464], ["Si", 0.0763, 0.5312, 0.4246], ["Si", 0.2622, 0.3829, 0.3849], ["O", 0.8214, 0.4565, 0.477], ["Si", 0.2022, 0.2453, 0.1951], ["O", 0.8518, 0.5519, 0.9874], ["O", 0.2982, 0.5173, 0.661], ["O", 0.8695, 0.0474, 0.5284], ["Si", 0.4659, 0.2039, 0.8664], ["Ca", 0.6584, 0.053, 0.5356], ["O", 0.1783, 0.0799, 0.5278], ["O", 0.8729, 0.9764, 0.0634], ["Ca", 0.4337, 0.0152, 0.2347], ["Si", 0.8017, 0.881, 0.1263], ["Si", 0.9797, 0.499, 0.9602], ["Si", 0.5591, 0.6938, 0.8468], ["O", 0.8833, 0.3531, 0.6587], ["Si", 0.5538, 0.8169, 0.0497], ["O", 0.7663, 0.8987, 0.6443], ["O", 0.392, 0.3838, 0.3308], ["Si", 0.7656, 0.3464, 0.7341], ["Si", 0.0446, 0.7823, 0.4619], ["Si", 0.9036, 0.036, 0.9534], ["O", 0.1365, 0.7511, 0.9579], ["Si", 0.3443, 0.6315, 0.7212], ["O", 0.1096, 0.7141, 0.1636], ["O", 0.5965, 0.034, 0.3621], ["O", 0.0407, 0.7269, 0.7574], ["O", 0.6631, 0.3587, 0.6499], ["O", 0.7802, 0.0477, 0.894], ["O", 0.2495, 0.6748, 0.8037], ["O", 0.5282, 0.8453, 0.2903], ["O", 0.9924, 0.9577, 0.6806], ["O", 0.0758, 0.6532, 0.4795], ["O", 0.1809, 0.2922, 0.3164], ["O", 0.2943, 0.6383, 0.0719], ["O", 0.4736, 0.2627, 0.982], ["O", 0.4955, 0.9226, 0.0966], ["Si", 0.8368, 0.5204, 0.3606], ["O", 0.3821, 0.6699, 0.2671], ["O", 0.4436, 0.3682, 0.6022], ["Si", 0.2165, 0.2114, 0.8058], ["Si", 0.0502, 0.2626, 0.9938], ["O", 0.7387, 0.9359, 0.2268], ["O", 0.3125, 0.3163, 0.1486], ["O", 0.0224, 0.7996, 0.3376], ["O", 0.0483, 0.0839, 0.3258], ["O", 0.0063, 0.5267, 0.8361], ["O", 0.7558, 0.2341, 0.8034], ["O", 0.3555, 0.9428, 0.542], ["O", 0.6871, 0.7006, 0.5615], ["O", 0.5008, 0.2969, 0.7802], ["O", 0.1559, 0.8558, 0.5018], ["O", 0.644, 0.6147, 0.914], ["O", 0.0849, 0.5497, 0.0318], ["O", 0.129, 0.1093, 0.7684], ["Si", 0.0753, 0.9831, 0.7802], ["Si", 0.4183, 0.828, 0.5612], ["O", 0.4603, 0.6129, 0.7911], ["O", 0.177, 0.8933, 0.7965], ["O", 0.6311, 0.7593, 0.756], ["O", 0.1064, 0.9271, 0.1879], ["Si", 0.5916, 0.3028, 0.0482], ["O", 0.9321, 0.8243, 0.5258], ["Si", 0.7659, 0.5631, 0.8827], ["Si", 0.8942, 0.9356, 0.5909], ["Si", 0.7055, 0.7123, 0.4344], ["Ca", 0.0272, 0.1627, 0.4776], ["O", 0.2023, 0.5031, 0.3762], ["O", 0.7572, 0.4818, 0.2661], ["O", 0.1554, 0.2698, 0.9078], ["O", 0.6988, 0.8141, 0.0596], ["Si", 0.6625, 0.8036, 0.6413], ["O", 0.8325, 0.6573, 0.81], ["O", 0.9696, 0.3678, 0.9791], ["Si", 0.4271, 0.3732, 0.2045], ["Si", 0.9126, 0.4534, 0.5748], ["O", 0.9649, 0.156, 0.9755]]}, "run_times": ["r²SCAN and HSE06 on the channel's crystal in our DFT code (8 atoms): 8 s on 16 vCPUs (Intel Xeon).", "melt, quench and vibrations of the glass with PET-MAD, 6 runs (116 atoms): 1,632 to 4,626 s each on 4 vCPUs (AMD EPYC, Intel Xeon).", "r²SCAN relaxation of the glass in our DFT code, 6 runs (116 atoms): 121 to 606 s each on 16 vCPUs (AMD EPYC, Intel Xeon).", "levels of the glass in our DFT code, once with HSE06 and twice with dielectric-dependent PBE0, 6 runs (116 atoms): 192 to 542 s each on 16 vCPUs (AMD EPYC, Intel Xeon).", "melt and quench of the insulator on the channel with PET-MAD, 10 runs (290 atoms): 1,148 to 2,183 s each on 16 vCPUs (AMD EPYC, Intel Xeon).", "r²SCAN relaxation of the stack in our DFT code, 10 runs (386 atoms): 177 to 336 s each on 16 vCPUs (AMD EPYC, Intel Xeon)."]}